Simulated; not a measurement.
{"formula": "CuPd2Te6", "space_group": "P-31m", "property": "electric field gradients and quadrupole couplings", "method": {"name": "r²SCAN+rVV10", "program": "our DFT code", "known_error": "In our tests on 74 crystals, 83 quadrupole couplings of various elements lay typically 10% from the measured ones, and within 25% four times in five, though small ones can be far off."}, "notes": ["The gradients are for atoms at rest. Vzz is the tensor's principal value of largest size. A coupling is the size of eQVzz/h, for the isotope's tabulated quadrupole moment Q (Stone, IAEA, INDC(NDS)-0833, 2021).", "Spin–orbit coupling is left out, which can move the gradients at and beside Te. In our tests it moved some heavy elements' by next to nothing, and Bi's in Bi₂Se₃ by over half.", "The gradient at Pd is what is left of large parts that cancel. In our repeats of gradients over 0.3 × 10²¹ V/m² that passed our other checks, our DFT code's and VASP's sizes differed by over a quarter at 3 of 36 sites of Pd and 12 of 55 of Pt."], "caution": "Some of these results are doubtful; see the notes after them.", "structure": {"cell": {"a": 6.971, "c": 5.138}, "sites": [["Cu", "1a", 0, 0, 0], ["Pd", "2c", "1/3", "2/3", 0], ["Te", "6k", 0.3324, 0, 0.2689]], "relaxed_in": "r²SCAN+rVV10", "starting_structure": "a calculated one from the Alexandria database"}, "values": {"sites": {"Cu": {"Vzz_1e21_V_per_m2": 0.47, "asymmetry": 0.0, "Vzz_axis": "along c", "isotope": "63Cu", "quadrupole_coupling_size_MHz": 2.5, "highest_NQR_line_MHz": 1.25}, "Pd": {"Vzz_1e21_V_per_m2": 1.58, "asymmetry": 0.0, "isotope": "105Pd", "quadrupole_coupling_size_MHz": 25.2, "highest_NQR_line_MHz": 7.56}, "Te": {"Vzz_1e21_V_per_m2": 12.0, "asymmetry": 0.4}}}, "ground_state": {"method": "r²SCAN+rVV10", "program": "our DFT code", "energy_above_hull_meV_per_atom": 11, "magnetic_order": "none"}, "notes_on_the_results": {"notes": ["By Löwdin's projections, Cu's d orbitals hold 9.67 electrons, and dxy + dx²−y² − (dxz + dyz)/2 − dz² is −0.02, with z along the axis of Vzz. These counts move charge from anions to cations, so they compare only between sites with like neighbours, and to about 0.03 electron. A positive imbalance makes Vzz more positive, but uneven p orbitals, which aren't counted, often outweigh it.", "At Pd and Te, a coarser mesh of k-points may change the gradient by up to a quarter, or by 0.04 × 10²¹ V/m² where it is small."]}, "run_times": {"this_property": ["Our DFT code, r²SCAN+rVV10 single point with electric field gradients, 2 runs (9 atoms): 9 s (1,053 k-points) and 26 s (2,304 k-points) on 16 vCPUs (AMD EPYC).", "Our DFT code, r²SCAN+rVV10 single point (9 atoms, 490 k-points): 38 s on 4 vCPUs (AMD EPYC).", "Together these used 12 vCPU-minutes."]}}